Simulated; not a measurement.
{"formula": "Sc6NiP2", "space_group": "P-62m", "property": "optical response and colour of a metal", "method": {"name": "r²SCAN", "program": "dft", "known_error": "In our tests on 21 metals, its reflectance near 633 nm missed the measured one by 4 percentage points in the median, but by 19 to 28 in copper, TiN and AuAl₂, and in an earlier test by 38 in VN."}, "notes": ["The spectrum is that of independent particles, without local fields or spin–orbit coupling. The free electrons' damping isn't calculated, but taken as 0.1 eV. The transitions between bands are smeared by 0.1 eV, and their lifetimes, which would smooth peaks and dips, are left out.", "A reflectance is a flat surface's at normal incidence, and the colour is that of its mirror reflection in daylight. They and ε are means over polarisations. The film is free-standing and has that mean ε, and the sunlight is AM1.5G. The sphere is far smaller than the wavelength, and a value for a range is a mean over photon energy. The dip is the lowest clear local minimum from 390 to 750 nm, and its place is only rough.", "These are the figures of the magnetic order that is given, and can change much with that order. The plasma energy and colour can be far off if the moments are false.", "The lowest plasmon is taken as the first energy at which ε₁ rises through zero with an ε₂ under 2, or under 5 if that zero is sharp. The strongest peak of energy loss can lie far higher. Over 8 eV ε₁ often grazes zero, so the plasmon can be many eV wide, and another zero could have counted. Its energy hasn't been tested against measurement.", "The remaining notes are on the crystal's structure and ground state.", "r²SCAN can give a metal moments that are too large, or that the real one lacks, and can choose the wrong order."], "values": {"unscreened_plasma_energy_of_free_electrons_eV": 2.3, "least_unscreened_plasma_energy_over_polarisations_eV": 1.48, "polarisation_of_plasmon_and_onset": "along c", "lowest_plasmon_eV": 15.82, "interband_onset_eV": null, "reflectance_percent": {"450 nm": 41, "550 nm": 38, "633 nm": 45, "650 nm": 46}, "permittivity_at_633_nm": {"ε1": 0.56, "ε2": 12}, "dip_in_reflectance": {"wavelength_nm": 560, "reflectance_percent": 37}, "interband_ε2": {"0.5 eV": 31, "0.75 eV": 28, "1 eV": 27, "1.25 eV": 21, "1.5 eV": 23, "2 eV": 11, "3 eV": 10, "5 eV": 8.5}, "colour_CIELAB": {"L*": 69, "a*": 3, "b*": -1, "C*": 3}, "sunlight_absorbed_by_an_opaque_piece_percent": 51, "daylight_through_a_10_nm_film_percent": 37, "width_of_hyperbolic_range_eV": 0.0, "absorption_of_a_small_sphere_in_water_um2_per_um3": {"400 to 700 nm": 18, "700 to 1350 nm": 6.0}, "mean_interband_ε2_from_800_to_2500_nm": 26}, "structure": {"cell": {"a": 7.233, "c": 3.749}, "sites": [["Sc", "3f", 0.4125, 0, 0], ["Sc", "3g", 0.7502, 0, 0.5], ["Ni", "1a", 0, 0, 0], ["P", "2d", "1/3", "2/3", 0.5]], "relaxed_in": "r²SCAN", "starting_structure": "a guess, made by putting other elements into a structure that a learned potential had relaxed, and scaling its cell"}, "ground_state": {"method": "r²SCAN", "program": "dft", "energy_above_hull_meV_per_atom": 38, "magnetic_order": "ferromagnetic"}, "notes_on_the_results": {"notes": ["The free electrons' plasma energy is 2.30 eV (1.5 across c and 3.4 along c). The plasmon is given for light polarised along c, where the crystal conducts best. That polarisation's ε₁ first rises through zero at 0.68 eV, but with an ε₂ of 32 that is too damped to count as a plasmon. The lowest zero that is sharp, or has little loss, is the plasmon at 15.82 eV.", "Up to 8 eV, the mean ε₂ of the transitions between bands has a local peak of 12 at 3.7 eV. For light polarised along c, the ε₂ of the transitions between bands is already over 1 at 0.3 eV, the lowest energy that is looked at, so no onset is given. A clear window, in which it stays under 1 just above the plasmon, is looked for only where the plasmon lies under 5 eV.", "At 633 nm, by axis, ε is 1.4 + 13i across c and −1.0 + 9.5i along c.", "Between 0.5 and 5 eV, a small sphere of it in water absorbs with its most prominent peak at 3.26 eV, where its cross-section for each volume is 26 μm² per μm³ and ε is 2.5 + 9.2i. By 5 eV that cross-section has risen further, to 60. The sphere's plasmon needs ε₁ near −3.5 and a small ε₂.", "From 0.88 eV to 1.76 eV, ε₁ is negative for one polarisation and positive for another, and that is the widest of several such stretches. But to count as hyperbolic it has to be larger in size than ε₂ in both, and no such range is 0.05 eV wide. Within that stretch it comes nearest at 1.44 eV, where ε is 8.8 + 27i across c and −4.5 + 19i along c."]}, "run_times": {"this_property": ["r²SCAN single point with independent-particle optics (9 atoms, 624 k-points, 137 bands, k·p interpolation between the k-points, spin-polarised): 3.1 min on 4 vCPUs (AMD EPYC)."]}}